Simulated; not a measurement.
{"formula": "Ca2Ni3ZnGe4", "space_group": "P-4m2", "property": "orbital make-up of the electronic states", "method": {"name": "r²SCAN, with Löwdin's projections of the states", "program": "our DFT code", "known_error": "In our tests on 61 crystals, our DFT code and VASP agreed within 0.05 eV on a centre and 1 point on a share nine times in ten, but another choice of orbitals often changes a share by 10 to 60% of itself, and typically moves a centre by 0.1 eV, or by 0.3 for an early metal's d and 0.7 for a metal's p."}, "notes": ["Our DFT code projects the states on free atoms' orbitals, made orthogonal by Löwdin's method, and our own script averages over energy, so counts and shares are approximate.", "A shell's centre is the mean energy of the middle 80% of its filled states, over all its element's atoms, and its marks are the means around their 10% and 90% points. Its count includes its share of the bonds, so a formally empty shell has one too.", "In our tests against measurement (in arXiv:1505.05245 and arXiv:2007.11150), r²SCAN put the d states of Zn and Cd 1.6 to 3.2 eV too high.", "Energies are from the Fermi level, and states are counted down to −12 eV, or −17 for Zn 3d, Ge 4s and Ge 4p. A shell may have gaps between its marks, so its centre is a mean and needn't be a level. Weight in a distant band can pull a mark far out, and the centre too.", "Densities of states are of both spins, and are converged to about 5%, except beside narrow peaks and in dips. Those at the Fermi level are averaged over about 0.1 eV, so beside a steep edge they take in its tail.", "The rest of the states lies in shells that aren't named, such as most elements' outer s, or in no orbital, as between the atoms. Most metals' empty p shells aren't projected on, so their neighbours' counts and shares take in part of that weight.", "The empty d shell of Ca is projected on for the shares, and not for the counts.", "The d shell of Ca is wide enough to take in part of the neighbours' states, so its weight at the Fermi level can be too high."], "values": {"filled_shells": {"Ni 3d": {"electrons_per_atom": 8.9, "centre_eV": -2.0, "lower_mark_eV": -3.4, "upper_mark_eV": -0.8}, "Zn 3d": {"electrons_per_atom": 9.9, "centre_eV": -7.6, "lower_mark_eV": -8.0, "upper_mark_eV": -7.3}, "Ge 4s": {"electrons_per_atom": 1.6, "centre_eV": -8.88, "lower_mark_eV": -11.0, "upper_mark_eV": -4.0}, "Ge 4p": {"electrons_per_atom": 3.4, "centre_eV": -3.16, "lower_mark_eV": -6.4, "upper_mark_eV": -0.6}}, "states_at_the_fermi_level_per_eV_per_atom": 0.43, "mean_states_per_eV_per_atom_in_ranges_from_the_fermi_level": {"−1.5 to 0 eV": 0.75, "−0.3 to 0 eV": 0.47, "0 to 0.3 eV": 0.41, "0 to 1.5 eV": 0.33}, "shares_at_the_fermi_level_percent": {"Ge 4p": 38, "Ni 3d": 36, "Ca 3d": 15, "Ge 4s": 3, "the rest": 8}, "states_at_the_fermi_level_per_eV_per_atom_of_its_element": {"Ca 3d": 0.31, "Ni 3d": 0.52, "Zn 3d": 0.019, "Ge 4s": 0.03, "Ge 4p": 0.41}}, "structure": {"cell": {"a": 4.096, "c": 9.913}, "sites": [["Ca", "2g", 0, 0.5, 0.2531], ["Ni", "1a", 0, 0, 0], ["Ni", "2g", 0, 0.5, 0.621], ["Zn", "1b", 0.5, 0.5, 0], ["Ge", "1c", 0.5, 0.5, 0.5], ["Ge", "1d", 0, 0, 0.5], ["Ge", "2g", 0, 0.5, 0.8587]], "relaxed_in": "r²SCAN", "starting_structure": "a calculated one from the Alexandria database"}, "ground_state": {"method": "r²SCAN", "program": "our DFT code", "energy_above_hull_meV_per_atom": 21, "magnetic_order": "none"}, "notes_on_the_results": {"notes": ["Within 1.5 eV of the Fermi level the density of states, per eV and atom and averaged over about 0.1 eV, is highest (1.12) at the lower end of that range. Within 1.5 eV of the Fermi level it is lowest (0.25) at +1.45 eV."]}, "run_times": {"this_property": ["Our DFT code, r²SCAN single point with density of states, 2 runs (10 atoms, 324 k-points, 1,792-point k-mesh for the density of states): 32 to 33 s each on 16 vCPUs (AMD EPYC).", "Of these, the runs added for the analysis of the shells (methods run: r²SCAN) used 8.8 vCPU-minutes.", "Of these, the runs added for the analysis of the Fermi level (methods run: r²SCAN) used 8.5 vCPU-minutes.", "A calculation may also rest on runs that weren't added for it."]}}